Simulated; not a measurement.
{"formula": "CaAl2O4", "space_group": "P2_1/m", "property": "point defect", "of": {"defect": "Si on Al's site", "site": ["Al", "2e", 0.8442, 0.25, 0.8877]}, "method": {"name": "HSE06 supercell at one k-point, with the atoms held where r²SCAN left them after a search in PBEsol, and corrected for its size", "program": "VASP 6.6.1, with our DFT code for the band gap and the permittivities, and pydefect 0.10.1 for the correction", "known_error": "Twenty donors' levels were 0.13 eV from measured ones on average, but the eight deeper than 0.1 eV were 0.3 off and the worst 1.2."}, "notes": ["Only the nearest neighbours are listed, so longer bonds may be left out.", "The remaining notes are on the crystal's structure and ground state.", "The gap in r²SCAN is typically 20 to 30% too narrow, by our tests."], "caution": "Some of these results are doubtful; see the notes after them.", "structure": {"cell": {"a": 5.559, "b": 3.762, "c": 7.052, "beta": 101.4}, "sites": [["Ca", "2e", 0.2312, 0.25, 0.4282], ["Al", "2e", 0.3464, 0.25, 0.8712], ["Al", "2e", 0.8442, 0.25, 0.8877], ["O", "2e", 0.0424, 0.25, 0.6969], ["O", "2e", 0.1433, 0.25, 0.0746], ["O", "2e", 0.5568, 0.25, 0.6934], ["O", "2e", 0.6421, 0.25, 0.0715]], "relaxed_in": "r²SCAN", "starting_structure": "a calculated one from the Materials Project"}, "values": {"host_band_gap_eV": 6.88, "stable_charges": null, "transition_levels": [{"charges": "+1/0", "above_valence_band_eV": null, "below_conduction_band_eV": null}, {"charges": "0/-1", "above_valence_band_eV": null, "below_conduction_band_eV": null}]}, "ground_state": {"method": "r²SCAN", "program": "our DFT code", "energy_above_hull_meV_per_atom": 0, "magnetic_order": "none"}, "notes_on_the_results": {"notes": ["Charges from +1 to −1 were calculated, in a supercell of 112 atoms whose images lie 11.0 Å apart. There, at one mean-value k-point, away from Γ, VASP relaxed ten defect structures with PBEsol, and then, with r²SCAN, the best at each charge that the defect held. A relaxation stops, often at its first step in the second functional, once it is predicted to gain under 4 meV more in the first or 8 meV in the second, and that gain is counted. One that runs out of steps may have up to 50 meV left. The size correction (after Kumagai and Oba) uses a static permittivity of 8.9 to 10.4 by axis. Of two sites it is on the one that is lowest at a charge of +1, by 0.01 eV in PBEsol. Its other charges were started only there, and on another site its levels may differ.", "VASP then ran HSE06 on three of the defect's structures and on the perfect cell, with the atoms held. Those are the states that were stable in r²SCAN or might become so, and the hybrid hasn't tested any other charge. The valence-band top is the perfect cell's highest level, moved by r²SCAN's step from its k-point to the true top, and the gap of 6.9 eV is HSE06's by our DFT code.", "As the Fermi level rises through the gap, the defect's charge seems to go from +1 to 0, then −1. (+1/0) isn't settled: at a charge of 0, the study in r²SCAN, with self-interaction taken out, traps its electron, and the hybrid binds it less than that study does, and by under 0.6 eV if at all, on a structure from that study. Whatever that state's energy, the charges +1 and −1 cross 6.62 eV above the valence-band top and 0.26 eV below the conduction-band bottom, so the donor level is at least that deep. (0/−1) isn't settled: at a charge of 0, the study in r²SCAN, with self-interaction taken out, traps its electron, and the hybrid binds it less than that study does, and by under 0.6 eV if at all, on a structure from that study. The charge of −1 may not be stable at all, since the state at a charge of 0 may lie lower.", "Counting from the valence-band top, the study from r²SCAN's energies, in the same gap, has (+1/0) at 6.04 eV. That study's energy at a charge of 0 isn't plain r²SCAN's, whose self-interaction tends to spread a carrier. The trapped electron's energy is taken from its orbital, as calculated in the same structure without that carrier. Not all of that study's levels are settled.", "At a charge of +1, it has 6 O at 1.78 to 1.83 Å, where Al had 6 O at 1.88 to 1.91 Å. At a charge of −1, it has 4 O at 1.74 to 1.98 Å, where Al had 6 O at 1.88 to 1.91 Å.", "With self-interaction taken out, the study in r²SCAN traps an electron 0.84 eV from the conduction-band bottom, at a charge of 0. Methods can differ by half an eV or more on such a carrier, even on one structure.", "These further numbers aren't settled. A state at a charge of 0 isn't counted, since a carrier is bound less than in r²SCAN with its self-interaction taken out. If it is counted, then by HSE06's own states, at +1, 0 and −1, (+1/0) lies 0.40 eV below the conduction-band bottom, and (0/−1) lies 0.13 eV below the conduction-band bottom.", "No starting structure put a second electron into the first one's distortion, so a state with two may lie lower than any here, which would deepen its level or add one.", "HSE06 often makes so wide a gap too narrow, by a few tenths of an eV or, in the widest, by over 2 eV, so levels may lie further from one edge or both than is given, and one just inside the true gap may be missed."]}, "run_times": {"this_property": ["Our DFT code, r²SCAN single point (14 atoms, 60 k-points): 4 s on 4 vCPUs (AMD EPYC).", "Our DFT code, HSE06 single point with band energies (14 atoms, 36 k-points, bands at 4 k-points): 27 s on 16 vCPUs (AMD EPYC).", "Our DFT code, r²SCAN single point with band energies (14 atoms, 128 k-points, bands at 4 k-points): 10 s on 4 vCPUs (AMD EPYC).", "Our DFT code, r²SCAN DFPT Γ-point phonons, permittivity and Born charges with their ground state (14 atoms, 60 k-points, further k-points of its own for the field's response): 17 s on 16 vCPUs (AMD EPYC).", "pydefect, finite-size charge corrections, 15 runs: 2 to 3 s each on 4 vCPUs, summing to 34 s.", "Its runs, timed or not, include those on the perfect crystal, and the semilocal search for the defect's structures."]}}